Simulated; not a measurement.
{"formula": "Ba2CoRhGa6", "space_group": "R-3m", "property": "surface energy and work function", "of": {"face": "(0 0 0 1)", "termination": "half a plane of Rh, with Ba at 0.77 Å beneath it as cut"}, "method": {"name": "r²SCAN on a slab", "program": "dft"}, "notes": ["The cut leaves half of one plane on each side, and a face that ends in a whole plane can have very different values.", "The cut breaks 16.6 Ba–Ga (3.45 to 3.46 Å), 8.3 Ba–Ba (4.04 Å) and 8.3 Rh–Ga (2.51 to 2.52 Å) bonds per nm², for the two new faces together.", "The slab is bare and stoichiometric. A learned potential (PET-OMat) chose its cut and starting positions, from which r²SCAN relaxed it.", "The remaining notes are on the crystal's structure and ground state.", "r²SCAN puts the magnetic metals Cr, Fe and Co too low in energy beside many of their compounds, so one that has been made can seem unstable, most of all where that element is among its competing phases.", "r²SCAN can give a metal moments that are too large, or that the real one lacks, and can choose the wrong order."], "caution": "Some of these results are doubtful; see the notes after them.", "values": {"surface_energy_J_per_m2": null, "work_function_eV": null}, "structure": {"cell": {"a": 6.459, "c": 17.547}, "sites": [["Ba", "6c", 0, 0, 0.2108], ["Co", "3a", 0, 0, 0], ["Rh", "3b", 0, 0, 0.5], ["Ga", "18h", 0.1429, 0.8571, 0.6107]], "relaxed_in": "r²SCAN", "starting_structure": "a calculated one from the Alexandria database", "slab": {"atoms": 80, "thickness_A": 11.7, "surface_cell": {"a": 6.45, "b": 22.4, "gamma": 90.0}}}, "ground_state": {"method": "r²SCAN", "program": "dft", "energy_above_hull_meV_per_atom": 33, "magnetic_order": "antiferromagnetic"}, "notes_on_the_results": {"notes": ["More than 3.5 Å below the face, neighbouring atoms move 0.6 Å against each other as the slab relaxes, so it may no longer be a piece of this crystal. So its figures are unreliable, and none is given as a value."], "on_the_method": {"known_error": "None applies, since it gives no value."}}, "run_times": {"this_property": ["The learned potential PET-OMat, first guess at the structure, which DFT may not use (20 atoms): 10 s on 4 vCPUs (AMD EPYC).", "The learned potential PET-OMat, screening and relaxations of candidate slabs, 4 runs: from 83 s (at most 96 atoms, 1 face) to 3.7 min (at most 96 atoms, 9 faces) on 16 vCPUs, summing to 9.5 min.", "r²SCAN relaxation in a fixed cell, 4 runs (spin-polarised, cell with vacuum): from 4.2 min (40 atoms, 24 k-points, 7 steps) to 14 min (40 atoms, 24 k-points, 10 steps) on 16 vCPUs, summing to 35 min.", "r²SCAN relaxation in a fixed cell, 3 runs (80 atoms, 12 k-points, spin-polarised, cell with vacuum): from 13 min (10 steps) to 37 min (9 steps) on 32 vCPUs, summing to 75 min.", "r²SCAN single point, 12 runs (spin-polarised): from 58 s (20 atoms, 540 k-points) to 28 min (80 atoms, 20 k-points, cell with vacuum) on 16 vCPUs, summing to 82 min.", "Together these used 74 vCPU-hours.", "These runs were for 6 cuts of its faces together."]}}